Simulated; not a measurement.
{"formula": "RbBaPaO4", "space_group": "I4mm", "property": "spin–orbit splittings at the band edges", "method": {"name": "r²SCAN with spin–orbit coupling", "program": "dft", "known_error": "In our tests on 11 semiconductors with no atom heavier than tellurium, r²SCAN's split-off energies were typically 5% under the measured ones (in Carrier and Wei, arXiv:cond-mat/0403409), while its gaps are usually too narrow, and its spin splittings have had only one test against measurement (Sakano et al., arXiv:1205.3005)."}, "notes": ["The bands, and so the gap, were made self-consistent with spin–orbit coupling, with no atom moved.", "Coordinates of k are in the reciprocal axes of the conventional cell.", "The remaining notes are on the crystal's structure and ground state.", "Few compounds of Pa have been made, so a missing competing phase is likelier than usual.", "Where empty 5f levels set the gap, that in r²SCAN can be far narrower than a hybrid functional's, and we haven't tested it against measurement.", "With spin–orbit coupling a gap in r²SCAN is usually too narrow, so it needn't be nearer the real one than the gap without."], "structure": {"cell": {"a": 4.439, "c": 13.6}, "sites": [["Rb", "2a", 0, 0, 0], ["Ba", "2a", 0, 0, 0.3008], ["Pa", "2a", 0, 0, 0.6467], ["O", "2a", 0, 0, 0.493], ["O", "2a", 0, 0, 0.8007], ["O", "4b", 0, 0.5, 0.1606]], "relaxed_in": "r²SCAN", "starting_structure": "a calculated one from the Alexandria database"}, "values": {"r²SCAN_gap_without_the_coupling_eV": 3.65, "r²SCAN_gap_with_the_coupling_eV": 3.19, "valence_top_at": "near k = (0.06, 0.06, 1)", "conduction_bottom_at": "near k = (0.42, 0.42, 1)", "valence_split_off_energy_eV": 1.25, "valence_spin_splitting_meV": 78, "valence_spin_splitting_coefficient_α_eV_Å": 0.39, "conduction_spin_splitting_meV": 49, "conduction_spin_splitting_coefficient_α_eV_Å": 0.17}, "ground_state": {"method": "r²SCAN", "program": "dft", "energy_above_hull_meV_per_atom": 6, "magnetic_order": "none"}, "notes_on_the_results": {"notes": ["Without the coupling, the valence edge at the zone-boundary point k = (0, 0, 1) has three levels within 234 meV. With it, the second pair of levels there lies 129 meV lower than the first, and the third 1.33 eV lower. That fits one threefold level which the crystal field has split, with a split-off energy of 1.25 eV, though the levels' orbitals weren't examined.", "Without the coupling, the conduction edge isn't a threefold level that lies clear of the other bands, so it gets no split-off energy.", "Spins at the valence edge: the band's two branches lie 78 meV apart. The edge lies 0.111 Å⁻¹ from the zone-boundary point k = (0, 0, 1), where time reversal makes them meet, and 22 meV higher than the band there. Near that point they part by 2αk, with a linear coefficient α of 0.39 eV Å across [0 0 1] and next to nothing along it. The spins circle round the point at right angles to k, in Rashba's pattern. Their component along any one axis makes up at most 50% of their squared length, with each direction of k weighted by its splitting squared. Rashba's pattern makes up 100% of the spins' squared length, with the same weights.", "Spins at the conduction edge: the band's two branches lie 49 meV apart. The edge lies 0.167 Å⁻¹ from the zone-boundary point k = (0.5, 0.5, 0), where time reversal makes them meet, and 12 meV lower than the band there. Near that point they part by 2αk, with a linear coefficient α of 0.17 eV Å along [1 −1 0], 0.13 along [1 1 0], and next to nothing at right angles to both. The spins circle round the point at right angles to k, in Rashba's pattern. Their component along any one axis makes up at most 64% of their squared length, with each direction of k weighted by its splitting squared. The points that are equivalent to it, or nearly, have other axes, and over them all the share is 50%. Rashba's pattern makes up 98% of the spins' squared length, with the same weights."]}, "run_times": {"this_property": ["r²SCAN+SOC single point with band energies (7 atoms, 75 k-points, with a search for the band edges over many further k-points): 11 s on 16 vCPUs (AMD EPYC)."]}}